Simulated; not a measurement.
{"formula": "RbMoO(PO4)Cl", "space_group": "P4/nmm", "property": "infrared spectrum", "method": {"name": "r²SCAN+U (U = 2.7 eV on Mo), from the harmonic vibrations at Γ and the Born charges, with those charges from Berry phases, and with the electronic permittivity in HSE06", "program": "dft", "known_error": "In our tests of r²SCAN on 200 measured infrared and Raman lines of 41 crystals, half of the frequencies were within 1.6% and nine in ten within 7%, soft ones worst, but no intensity was compared with a measurement; none of those tests was on a magnet."}, "notes": ["In our tests HSE06's electronic permittivity was 5% below the measured one in MnO, and 7 to 25% below PBEsol+U's in four oxides.", "By symmetry, the optical modes are 5A1g + 4B1g + B2g + 8Eg, seen in Raman spectra alone; 6A2u + 7Eu, seen in infrared spectra alone; and A1u + A2g + B1u + 2B2u, seen in neither.", "Only a few kinds of bond are examined in naming a mode's motion, so it may also stretch others.", "The magnetic order has less symmetry than the atoms, and the modes are averaged over its domains, so any splitting that it causes is left out.", "The lines are at their harmonic, transverse frequencies. Stability away from Γ wasn't calculated. Intensities are areas, averaged over directions and for a mole of the formula as it's written. A relative one has the largest as 100, and is null where symmetry forbids the line. Brackets give the direction of the field that is absorbed. Only the main shares of the kinetic energy are given.", "The remaining notes are on the crystal's structure and ground state.", "The gap in r²SCAN+U may be too narrow, but a U on Mo or W can also open a gap in a crystal that is really a metal.", "r²SCAN+U can choose the wrong magnetic order, or give one to a crystal that really has none.", "A U can give moments to a compound with one d electron that really has none, as it does the metal SrVO₃, and VO₂, whose ions really pair."], "caution": "Some of these results are doubtful; see the notes after them.", "values": {"infrared_active_lines": 13, "strongest_line_cm-1": 988, "its_intensity_km_per_mol": 4272, "total_intensity_km_per_mol": 7315, "highest_polar_longitudinal_frequency_cm-1": 1170, "lines": [{"frequency_cm-1": 16, "symmetry": "A2g", "relative_intensity": null, "raman_active": false, "kinetic_energy": "O 100%"}, {"frequency_cm-1": 57, "symmetry": "B1g", "relative_intensity": null, "raman_active": true, "kinetic_energy": "Rb 97%"}, {"frequency_cm-1": 60, "symmetry": "Eu (⊥ c)", "relative_intensity": 0, "raman_active": false, "kinetic_energy": "Rb 61%, Mo 16%"}, {"frequency_cm-1": 62, "symmetry": "Eg", "relative_intensity": null, "raman_active": true, "kinetic_energy": "Rb 82%, Cl 17%"}, {"frequency_cm-1": 69, "symmetry": "Eg", "relative_intensity": null, "raman_active": true, "kinetic_energy": "O 68%, Mo 30%"}, {"frequency_cm-1": 78, "symmetry": "A2u (∥ c)", "relative_intensity": 0, "raman_active": false, "kinetic_energy": "Rb 74%"}, {"frequency_cm-1": 108, "symmetry": "Eu (⊥ c)", "relative_intensity": 3, "raman_active": false, "kinetic_energy": "O 94%"}, {"frequency_cm-1": 130, "symmetry": "A1g", "relative_intensity": null, "raman_active": true, "kinetic_energy": "Mo 63%, Cl 25%"}, {"frequency_cm-1": 141, "symmetry": "Eg", "relative_intensity": null, "raman_active": true, "kinetic_energy": "Cl 69%, Rb 17%"}, {"frequency_cm-1": 150, "symmetry": "Eu (⊥ c)", "relative_intensity": 2, "raman_active": false, "kinetic_energy": "Cl 84%"}, {"frequency_cm-1": 161, "symmetry": "B1g", "relative_intensity": null, "raman_active": true, "kinetic_energy": "O 64%, P 33%"}, {"frequency_cm-1": 189, "symmetry": "Eg", "relative_intensity": null, "raman_active": true, "kinetic_energy": "O 56%, Mo 38%"}, {"frequency_cm-1": 206, "symmetry": "Eg", "relative_intensity": null, "raman_active": true, "kinetic_energy": "O 61%, P 22%"}, {"frequency_cm-1": 214, "symmetry": "A2u (∥ c)", "relative_intensity": 3, "raman_active": false, "kinetic_energy": "Cl 83%"}, {"frequency_cm-1": 215, "symmetry": "B1u", "relative_intensity": null, "raman_active": false, "kinetic_energy": "O 100%"}, {"frequency_cm-1": 226, "symmetry": "A2u (∥ c)", "relative_intensity": 1, "raman_active": false, "kinetic_energy": "O 43%, Mo 31%, P 23%"}, {"frequency_cm-1": 227, "symmetry": "A1g", "relative_intensity": null, "raman_active": true, "kinetic_energy": "Cl 75%, Mo 21%"}, {"frequency_cm-1": 254, "symmetry": "Eu (⊥ c)", "relative_intensity": 10, "raman_active": false, "kinetic_energy": "O 71%, Mo 27%"}, {"frequency_cm-1": 334, "symmetry": "A1u", "relative_intensity": null, "raman_active": false, "kinetic_energy": "O 100%"}, {"frequency_cm-1": 392, "symmetry": "Eg", "relative_intensity": null, "raman_active": true, "kinetic_energy": "O 83%, Mo 15%"}, {"frequency_cm-1": 392, "symmetry": "Eu (⊥ c)", "relative_intensity": 32, "raman_active": false, "kinetic_energy": "O 81%, Mo 18%"}, {"frequency_cm-1": 394, "symmetry": "B2g", "relative_intensity": null, "raman_active": true, "kinetic_energy": "O 100%"}, {"frequency_cm-1": 488, "symmetry": "B2u", "relative_intensity": null, "raman_active": false, "kinetic_energy": "O 100%"}, {"frequency_cm-1": 511, "symmetry": "A1g", "relative_intensity": null, "raman_active": true, "kinetic_energy": "O 97%"}, {"frequency_cm-1": 522, "symmetry": "Eu (⊥ c)", "relative_intensity": 0, "raman_active": false, "kinetic_energy": "O 56%, P 38%"}, {"frequency_cm-1": 539, "symmetry": "Eg", "relative_intensity": null, "raman_active": true, "kinetic_energy": "O 62%, P 30%"}, {"frequency_cm-1": 655, "symmetry": "B1g", "relative_intensity": null, "raman_active": true, "kinetic_energy": "O 71%, P 29%"}, {"frequency_cm-1": 670, "symmetry": "A2u (∥ c)", "relative_intensity": 3, "raman_active": false, "kinetic_energy": "O 70%, P 29%"}, {"frequency_cm-1": 988, "symmetry": "Eu (⊥ c)", "relative_intensity": 100, "raman_active": false, "kinetic_energy": "O 59%, P 41%", "motion": "stretches P–O"}, {"frequency_cm-1": 993, "symmetry": "Eg", "relative_intensity": null, "raman_active": true, "kinetic_energy": "O 57%, P 42%", "motion": "stretches P–O"}, {"frequency_cm-1": 1007, "symmetry": "A1g", "relative_intensity": null, "raman_active": true, "kinetic_energy": "O 90%"}, {"frequency_cm-1": 1011, "symmetry": "A2u (∥ c)", "relative_intensity": 4, "raman_active": false, "kinetic_energy": "O 85%"}, {"frequency_cm-1": 1014, "symmetry": "B2u", "relative_intensity": null, "raman_active": false, "kinetic_energy": "O 100%", "motion": "stretches P–O"}, {"frequency_cm-1": 1034, "symmetry": "B1g", "relative_intensity": null, "raman_active": true, "kinetic_energy": "O 63%, P 37%", "motion": "stretches P–O"}, {"frequency_cm-1": 1037, "symmetry": "A1g", "relative_intensity": null, "raman_active": true, "kinetic_energy": "O 96%"}, {"frequency_cm-1": 1139, "symmetry": "A2u (∥ c)", "relative_intensity": 13, "raman_active": false, "kinetic_energy": "O 66%, P 34%", "motion": "stretches P–O"}]}, "structure": {"origin_choice": 2, "cell": {"a": 6.486, "c": 7.547}, "sites": [["Rb", "2a", 0.75, 0.25, 0], ["Mo", "2c", 0.25, 0.25, 0.4121], ["P", "2b", 0.75, 0.25, 0.5], ["O", "2c", 0.25, 0.25, 0.6321], ["O", "8i", 0.25, 0.5618, 0.3764], ["Cl", "2c", 0.25, 0.25, 0.0649]], "relaxed_in": "r²SCAN+U (U = 2.7 eV on Mo)", "starting_structure": "a calculated one from the Materials Project"}, "ground_state": {"method": "r²SCAN+U", "program": "dft", "energy_above_hull_meV_per_atom": 0, "magnetic_order": "antiferromagnetic"}, "notes_on_the_results": {"notes": ["The Born charges, as means over directions and each element's atoms, are 1.25 for Rb, 4.86 for Mo, 4.17 for P, −1.82 for O and −1.19 for Cl. A line's dipole needn't follow from the mean Born charges, since their principal values run from 2.55 to 4.98 for P, from −3.97 to −0.68 for O and from −1.75 to −0.91 for Cl.", "The lowest vibration at Γ, at 16 cm⁻¹, is too near zero to tell whether the crystal would distort."]}, "run_times": {"this_property": ["r²SCAN+U finite-difference Γ-point phonons with their ground state (36 atoms, 3×3×3 k-mesh, spin-polarised): 7.5 min on 16 vCPUs (Intel Xeon).", "r²SCAN+U single point with Berry-phase polarisation, 20 runs (36 atoms, 4×4×4 k-mesh, spin-polarised): 26 s to 2.4 min each on 16 vCPUs, summing to 23 min.", "HSE06 single point (36 atoms, 2×2×2 k-mesh, spin-polarised): 8.9 min on 16 vCPUs (Intel Xeon).", "HSE06 DFPT permittivity and Born charges with their ground state (36 atoms, 2×2×2 k-mesh, further k-points of its own for the field's response, spin-polarised): 8.1 min on 32 vCPUs (Intel Xeon).", "Together these used 15 vCPU-hours."]}}